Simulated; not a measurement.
{"formula": "SrCaCoF6", "space_group": "P-31c", "property": "effective masses", "method": {"name": "r²SCAN+U without spin–orbit coupling or phonons, as the bare bands' conductivity masses, averaged over each edge's carriers at 300 K", "program": "The DFT code and BoltzTraP2 26.3.1"}, "notes": ["A carrier's mass is the harmonic mean over directions.", "The distance to the next band is the least at one k-point, among the states within 0.1 eV of the edge.", "A density-of-states mass is that of one band with both spins which would hold as many carriers.", "The moments are held in their order, which a real crystal may have lost at 300 K. Another order, even of nearly the same energy, can halve or double a heavy mass.", "Values are capped at 50 mₑ. A heavier mass is only rough, and the interpolation's noise can make it far too light.", "These masses can depend strongly on the U, and with the same U two codes differed by a quarter in one of our tests. Real carriers in such a crystal may hop as small polarons, which are left out.", "The remaining notes are on the crystal's structure and ground state.", "In our tests on five chlorides and bromides, the gap in r²SCAN with a U was up to 1.5 eV too narrow. We have tested no fluoride, whose gap may be several eV too narrow.", "r²SCAN+U can choose the wrong magnetic order, or give one to a crystal that really has none."], "caution": "Some of these results are doubtful; see the notes after them.", "values": {"electron_mass_mₑ": "over 50", "electron_masses_by_direction_mₑ": {"in the ab plane": "over 50", "along c": "over 50"}, "electron_density_of_states_mass_mₑ": 37, "effective_density_of_conduction_states_at_300_K_per_cm3": 5.7e+21, "conduction_bottom_at": "M", "distance_to_the_next_conduction_band_of_its_spin_eV": 0.0, "distance_to_the_conduction_bottom_of_the_other_spin_eV": 0.64, "hole_mass_mₑ": "over 50", "hole_masses_by_direction_mₑ": {"in the ab plane": "over 50", "along c": "over 50"}, "hole_density_of_states_mass_mₑ": 35, "effective_density_of_valence_states_at_300_K_per_cm3": 5.2e+21, "valence_top_at": "Γ", "distance_to_the_next_valence_band_of_its_spin_eV": 0.0, "distance_to_the_valence_top_of_the_other_spin_eV": 0.89}, "structure": {"cell": {"a": 5.64, "c": 10.157}, "sites": [["Sr", "2b", 0, 0, 0], ["Ca", "2c", "1/3", "2/3", 0.25], ["Co", "2d", "2/3", "1/3", 0.25], ["F", "12i", 0.0261, 0.3641, 0.6397]], "relaxed_in": "r²SCAN+U (U = 2.3 eV on Co)", "starting_structure": "a calculated one from the Alexandria database"}, "ground_state": {"method": "r²SCAN+U", "program": "dft", "energy_above_hull_meV_per_atom": 75, "magnetic_order": "ferromagnetic", "kind_of_order_is_decided_in_this_method": false}, "notes_on_the_results": {"notes": ["Electrons, whose edge lies at M: 2400 mₑ in the ab plane and 1600 along c, with a harmonic mean of 2000. Their density-of-states mass, that of one band with both spins which would hold as many carriers as all their valleys do, is 37.1 mₑ. At the edge's own wavevector, the next band of its spin lies 0.01 eV higher. Among the states within 0.1 eV of the edge, that vertical distance falls to zero. The other spin's edge lies about 0.64 eV higher.", "The valence band comes within 0.02 eV of its top at M too.", "Holes, whose edge lies at Γ: 140 mₑ in the ab plane and 120 along c, with a harmonic mean of 140. Their band comes within 0.02 eV of that edge at M, where the gap counts as direct. Their density-of-states mass, that of one band with both spins which would hold as many carriers as all their valleys do, is 35.2 mₑ. Two bands of one spin meet at the edge. The other spin's edge lies about 0.89 eV lower.", "The interpolation failed our checks on a uniform k-mesh of 256 points, so these masses are from one of 600, with any finer points near the band edges.", "The remaining notes are on the crystal's structure and ground state.", "The magnetic order is undecided, since the lowest states are too close to rank with confidence."], "on_the_method": {"known_error": "We have no test on magnets or on bands as narrow as its electrons' and holes', whose masses depend strongly on the functional and the U, and whose real carriers often hop as small polarons."}}, "run_times": {"this_property": ["r²SCAN+U single point with band energies, 8 runs (18 atoms, 196 k-points, spin-polarised): from 18 s (bands at 35 k-points) to 73 s (bands at 320 k-points) on 16 vCPUs (AMD EPYC), summing to 5.8 min.", "BoltzTraP2, band interpolation and Boltzmann transport, 2 runs (18 atoms, 6 bands): 5 s (35 irreducible k-points) and 6 s (116 irreducible k-points) on 4 vCPUs (AMD EPYC).", "Together these used 94 vCPU-minutes."]}}